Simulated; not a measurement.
{"formula": "NiPt2Zn3", "space_group": "P-3m1", "property": "Bader charges", "method": {"name": "r²SCAN, with Bader's analysis of the density", "program": "our DFT code", "known_error": "In our tests on over 100 crystals, our DFT code's and VASP's mean charges of an element differed by 0.01 e in the median, and by about 0.3 e at most, in perchlorates, where our DFT code's match a calculation with all the electrons."}, "notes": ["Sites are numbered by element in the order of the structure's list, and are given only where an element's atoms differ by 0.05 e or more.", "A Bader charge is not an oxidation state: in a salt it's usually smaller, and in an alloy it also counts how the atoms share the space.", "Our own script averages the atoms' charges, and gives any maximum of the density on a bond between two like atoms of a non-metal or metalloid to those atoms.", "Electrons between the atoms, as in an electride, count as an atom's unless the density has a maximum there.", "The values leave out spin–orbit coupling."], "caution": "The crystal's structure or ground state is in some doubt; see the notes after the results.", "values": {"mean_charges_e": {"Ni": 0.02, "Pt": -0.85, "Zn": 0.56}, "charges_of_unlike_sites_e": {"Pt1": -1.03, "Pt2": -0.68, "Pt3": -0.86, "Zn1": 0.55, "Zn2": 0.63, "Zn3": 0.51}, "mean_basin_volumes_Å3": {"Ni": 12.1, "Pt": 18.7, "Zn": 10.3}}, "structure": {"cell": {"a": 4.231, "c": 10.383}, "sites": [["Ni", "2d", "1/3", "2/3", 0.1655], ["Pt", "1a", 0, 0, 0], ["Pt", "1b", 0, 0, 0.5], ["Pt", "2d", "1/3", "2/3", 0.6712], ["Zn", "2c", 0, 0, 0.2444], ["Zn", "2d", "1/3", "2/3", 0.4111], ["Zn", "2d", "1/3", "2/3", 0.9184]], "relaxed_in": "r²SCAN", "starting_structure": "a calculated one from the Alexandria database"}, "ground_state": {"method": "r²SCAN", "program": "our DFT code", "energy_above_hull_meV_per_atom": 42, "magnetic_order": "antiferromagnetic", "kind_of_order_is_decided_in_this_method": false}, "notes_on_the_results": {"notes": ["The remaining notes are on the crystal's structure and ground state.", "Another structure of this formula, one from Alexandria in space group P4/mmm, lies 20 meV per atom below the crystal.", "The magnetic order is undecided, since the lowest states are too close to rank with confidence. DFT often gives a metal weak moments that the real one lacks, so this one's may not be real."]}, "run_times": {"this_property": ["Our DFT code, r²SCAN single point with Bader charges (24 atoms, 288 k-points, spin-polarised): 45 s on 16 vCPUs (AMD EPYC)."]}}